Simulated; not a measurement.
{"formula": "NpAsSe", "space_group": "P2_1/m", "property": "band gap", "method": {"name": "HSE06, without phonons or spin–orbit coupling", "program": "dft", "known_error": "We have no test on such magnets, and in our tests on four magnetic dioxides of actinides HSE06 missed the measured gap by 0.3 eV on average."}, "notes": ["HSE06's band edges were sought on its k-mesh, at points where the ground state's bands lie at or near their edges, and where its own levels pointed to a narrower gap. So a place that symmetry doesn't fix is usually taken from those bands, and is only rough.", "HSE06 with spin–orbit coupling isn't set up here for magnets.", "Spin–orbit coupling, which is left out, splits a partly filled f shell, and may change this gap markedly.", "Coordinates of k are in the reciprocal axes of the conventional cell.", "The remaining notes are on the crystal's structure and ground state.", "A partly filled 5f shell has several states in r²SCAN, and a calculation can end in one that is up to 0.1 eV per atom above the lowest, with another gap and another ranking of the magnetic orders. In our tests, r²SCAN's volumes for metals with moments on uranium, plutonium or americium ran from 6% too small to 15% too large. An order of the 5f electrons can distort a crystal far more here than it really does: in our tests it strained a cubic one by 3.5%.", "The ground state's moments on neptunium are the spins alone, without the orbital moments that spin–orbit coupling brings. The real moments on neptunium, and their order, may be quite different, and in many such metals they vanish.", "DFT can miss strong correlation in the 5f bands of neptunium, so the real states at the Fermi level may be quite different.", "r²SCAN can give a metal moments that are too large, or that the real one lacks, and can choose the wrong order."], "caution": "The crystal's structure or ground state is in some doubt; see the notes after the results.", "structure": {"cell": {"a": 4.043, "b": 4.006, "c": 8.764, "beta": 90.87}, "sites": [["Np", "2e", 0.2379, 0.25, 0.2767], ["As", "2e", 0.7039, 0.25, 0.0063], ["Se", "2e", 0.2556, 0.25, 0.6294]], "relaxed_in": "r²SCAN", "starting_structure": "a calculated one from the Materials Project"}, "values": {"band_gap_eV": 0.18, "gap_type": "indirect", "valence_top_at": "zone-boundary point k = (0.5, 0, −0.5)", "conduction_bottom_at": "near k = (0.49, 0.05, −0.03)", "least_direct_gap_eV": 0.62, "least_direct_gap_at": "Γ", "band_gap_with_spin_orbit_eV": null}, "ground_state": {"method": "r²SCAN", "program": "dft", "energy_above_hull_meV_per_atom": 0, "band_gap_eV": 0.0, "band_gap_with_spin_orbit_eV": 0.0, "magnetic_order": "antiferromagnetic"}, "notes_on_the_results": {"notes": ["The remaining notes are on the crystal's structure and ground state.", "The crystal's relaxation began in space group P4/nmm with 6 atoms in the primitive cell, and didn't keep that symmetry.", "Against the structure on which the magnetic orders were first compared, the lowest one's relaxation strains the crystal by up to 1.7% and shifts atoms by up to 0.19 Å.", "The ground state's bands, in r²SCAN, touch or overlap only slightly, and that functional can close a real gap."]}, "run_times": {"this_property": ["HSE06 single point with band energies, 3 runs (6 atoms, 120 k-points, spin-polarised): from 6.5 min (bands at 4 k-points) to 7.7 min (bands at 5 k-points) on 16 vCPUs (AMD EPYC), summing to 21 min.", "PBEsol+U single point, 3 runs (6 atoms, 18 k-points, spin-polarised): 10 to 36 s each on 4 vCPUs, summing to 62 s.", "PBEsol+U search for the lowest filling of the orbitals (6 atoms, 18 k-points, spin-polarised, light settings): 68 s on 4 vCPUs (AMD EPYC).", "Together these used 5.8 vCPU-hours."]}}